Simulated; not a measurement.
{"formula": "Ca2Pt3Zn4In", "space_group": "P-4m2", "property": "relaxed structure and formation energy", "method": {"name": "r²SCAN", "program": "our DFT code", "known_error": "On alloys and other crystals with few anions or none in our tests, it missed measured formation enthalpies by 0.05 eV per atom and volumes by 1.5% on average. Its competing phases and elements may have used any of our builds. Put on one zero, their energies agreed within 0.13 meV per atom in nine of ten, but about one magnetic run in fifty ended in another state."}, "notes": ["A learned potential took the relaxation's first steps, and DFT finished it. No distortion of lower symmetry was looked for, except any that an order of spins or orbitals brings, so the crystal may be unstable against one.", "The values with spin–orbit coupling rest on a further run, with no atom moved. All the others leave it out. In our tests on six compounds, our DFT code and VASP differed by 0.01 eV per atom on average in the coupling's effect on the formation energy.", "The hull is built from a list of measured and predicted phases of these elements, in the same method. Most of those were relaxed by a learned potential and then loosely by DFT, which in a few left the potential's cell as it was.", "In our tests the cohesive energies of 22 transition metals missed by 0.4 eV per atom on average, and a compound carries its elements' errors in proportion.", "The states at the Fermi level are averaged over about 0.1 eV.", "A label such as Pt1 counts that element's sites, in the structure's order.", "The formation energy is relative to fcc Ca, fcc Pt, hcp Zn and tetragonal In.", "Our list of phases has no other structure of this formula, so none was compared."], "values": {"formation_energy_eV_per_atom": -0.671, "energy_above_hull_meV_per_atom": 69, "cohesive_energy_eV_per_atom": 3.62, "band_gap_eV": 0.0, "states_at_fermi_level_per_eV_per_atom": 0.31, "unenhanced_sommerfeld_coefficient_mJ_per_K2_per_mol_of_atoms": 0.73, "density_g_per_cm3": 9.05, "volume_Å3_per_atom": 19.12, "magnetic_order": "none", "formation_energy_with_spin_orbit_eV_per_atom": -0.646, "band_gap_with_spin_orbit_eV": 0.0, "states_at_fermi_level_with_spin_orbit_per_eV_per_atom": 0.33, "dimensions_of_bonding": 3, "is_polar": false, "nearest_neighbours_Å": {"Pt–Zn": 2.48, "Zn–In": 2.68, "Ca–Pt": 3.09}, "neighbours": {"Ca": "6 Pt (4 at 3.09 and 2 at 3.70 Å), 8 Zn (4 at 3.17 and 4 at 3.39 Å) and 2 In at 3.70 Å", "Pt1": "4 Zn at 2.68 Å, 4 In at 2.87 Å and 4 Ca at 3.70 Å", "Pt2": "5 Zn (1 at 2.48 and 4 at 2.56 Å) and 4 Ca at 3.09 Å", "Zn1 and Zn2": "4 Pt at 2.56 Å, 4 Zn at 2.87 Å and 4 Ca at 3.39 Å [distorted cuboctahedron]", "Zn3": "3 Pt (1 at 2.48 and 2 at 2.68 Å), 2 In at 2.68 Å and 4 Ca at 3.17 Å", "In": "4 Zn at 2.68 Å, 4 Pt at 2.87 Å and 4 Ca at 3.70 Å"}, "lowest_mixture_of_other_formulas": [{"formula": "CaPt2Zn4", "space_group": "P4_2/mnm", "share_of_atoms": 0.35, "formation_energy_eV_per_atom": -0.65, "structure_is_from": "Alexandria"}, {"formula": "CaPt2Zn3", "space_group": "P6/mmm", "share_of_atoms": 0.3, "formation_energy_eV_per_atom": -0.729, "structure_is_by_analogy": true}, {"formula": "CaPtIn2", "space_group": "Cmcm", "share_of_atoms": 0.2, "formation_energy_eV_per_atom": -0.824, "structure_is_from": "the Materials Project"}, {"formula": "CaPtZn", "space_group": "Pnma", "share_of_atoms": 0.15, "formation_energy_eV_per_atom": -0.862, "structure_is_by_analogy": true}], "energy_above_that_mixture_meV_per_atom": 69}, "structure": {"cell": {"a": 4.06, "c": 11.601}, "sites": [["Ca", "2g", 0, 0.5, 0.2664], ["Pt", "1a", 0, 0, 0], ["Pt", "2g", 0, 0.5, 0.635], ["Zn", "1c", 0.5, 0.5, 0.5], ["Zn", "1d", 0, 0, 0.5], ["Zn", "2g", 0, 0.5, 0.8489], ["In", "1b", 0.5, 0.5, 0]], "relaxed_in": "r²SCAN", "before_relaxation": {"source": "a calculated one from the Alexandria database", "space_group": "P-4m2", "cell": {"a": 4.09, "c": 11.793}, "sites": [["Ca", "2g", 0, 0.5, 0.2679], ["Pt", "1a", 0, 0, 0], ["Pt", "2g", 0, 0.5, 0.636], ["Zn", "1c", 0.5, 0.5, 0.5], ["Zn", "1d", 0, 0, 0.5], ["Zn", "2g", 0, 0.5, 0.8484], ["In", "1b", 0.5, 0.5, 0]]}}, "notes_on_the_results": {"notes": ["No lower state came from starting with parallel spins."]}, "run_times": {"relaxation_and_ground_state": ["The learned potential PET-MAD, first guess at the structure, which DFT may not use (10 atoms): 20 s on 4 vCPUs (Intel Xeon).", "Our DFT code, r²SCAN single point, 5 runs (10 atoms): from 20 s (50 k-points, spin-polarised) to 44 s (432 k-points) on 4 vCPUs (Intel Xeon), summing to 2.6 min.", "Our DFT code, r²SCAN relaxation (10 atoms, 196 k-points, 5 steps): 40 s on 4 vCPUs (Intel Xeon).", "Our DFT code, r²SCAN relaxation (10 atoms, 432 k-points, 4 steps): 16 s on 16 vCPUs (Intel Xeon).", "Our DFT code, r²SCAN single point with band energies (10 atoms, 256 k-points, bands at 115 k-points): 19 s on 16 vCPUs (Intel Xeon).", "Our DFT code, r²SCAN single point with density of states (10 atoms, 147 k-points, 1,176-point k-mesh for the density of states): 21 s on 16 vCPUs (Intel Xeon).", "Our DFT code, r²SCAN+SOC single point with density of states (10 atoms, 147 k-points, 1,176-point k-mesh for the density of states): 1.7 min on 16 vCPUs (Intel Xeon).", "Together these used 57 vCPU-minutes."]}}